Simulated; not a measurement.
{"formula": "CoFeP4O12", "space_group": "C2/c", "property": "core-level binding energy in X-ray photoemission", "of": {"line": "Co 2p3/2"}, "method": {"name": "r²SCAN+U (U = 2.3 eV on Co and 2.5 eV on Fe) without the valence electrons' spin–orbit coupling, with a core electron taken out of one atom in a supercell of 72 atoms, and the valence electrons relaxed (ΔSCF)", "program": "dft", "known_error": "We have set no line with a U against a measurement. Without one, r²SCAN's own energies in crystals with a gap were usually too high, by up to 1.3 eV for a 1s line and 3.8 for others."}, "notes": ["The spins were started in the crystal's antiferromagnetic order. The calculated moment on Co, if it is real, would split the line into a multiplet. The hole's spin is lined up with it in the cheaper way, and only that one energy is given. Whether the hole leaves its atom in the same spin state isn't checked.", "Counted from the valence band's top, an energy tells as much of that top as of the atom's charge, and a spectrum that is counted from the Fermi level would lie higher.", "The energies are the calculation's own, with no measured line to set their scale. In the supercell, the DFT code's search for a lower state of the electrons was off. Satellites, vibrations and surfaces are left out.", "The remaining notes are on the crystal's structure and ground state.", "In our tests on oxides, the gap in r²SCAN with a U missed measured ones by 0.5 eV on average, and was about as often too wide as too narrow.", "r²SCAN+U can choose the wrong magnetic order, or give one to a crystal that really has none."], "caution": "Some of these results are doubtful; see the notes after them.", "values": {"binding_energy_from_the_valence_band_top_eV": 781.25, "counted_from": "the valence band's top"}, "structure": {"cell": {"a": 11.861, "b": 8.359, "c": 9.96, "beta": 118.56}, "sites": [["Co", "4c", 0.25, 0.25, 0], ["Fe", "4e", 0, 0.5524, 0.25], ["P", "8f", 0.01, 0.2348, 0.4773], ["P", "8f", 0.195, 0.0065, 0.6968], ["O", "8f", 0.0344, 0.3757, 0.4069], ["O", "8f", 0.0482, 0.2561, 0.918], ["O", "8f", 0.0756, 0.1093, 0.1538], ["O", "8f", 0.142, 0.1399, 0.5658], ["O", "8f", 0.2044, 0.4168, 0.824], ["O", "8f", 0.2322, 0.0761, 0.8479]], "relaxed_in": "r²SCAN+U (U = 2.3 eV on Co and 2.5 eV on Fe)", "starting_structure": "a guess, made by putting other elements into another crystal's structure, and relaxing or resizing it with learned potentials"}, "ground_state": {"method": "r²SCAN+U", "program": "dft", "energy_above_hull_meV_per_atom": 0, "magnetic_order": "antiferromagnetic"}, "notes_on_the_results": {"notes": ["The hole leaves the supercell charged. The DFT code adds 0.73 eV for its periodic images, with the electrons' permittivity of 2.9 that it gives in PBEsol+U.", "The DFT code warns that with the hole the electrons may not have ended in the intended state or in the lowest, so that energy is less sure."]}, "run_times": {"this_property": ["r²SCAN+U single point (72 atoms, 6 k-points, spin-polarised): 16 s on 16 vCPUs (AMD EPYC).", "PBEsol+U DFPT permittivity and Born charges with their ground state (72 atoms, 24 k-points, 32-point k-mesh for the field's response in a reduced basis, spin-polarised): 18 min on 32 vCPUs (AMD EPYC).", "pydefect, image-charge correction: 1 s on 4 vCPUs (Intel Xeon).", "r²SCAN+U ΔSCF core-level binding energy from a ground state and a core-hole run (72 atoms, 6 k-points, spin-polarised): 2.2 min on 16 vCPUs (AMD EPYC).", "r²SCAN single point (72 atoms, 6 k-points, spin-polarised): 62 s on 16 vCPUs (AMD EPYC).", "r²SCAN ΔSCF core-level binding energy from a ground state and a core-hole run, with its final state rejected (72 atoms, 6 k-points, spin-polarised): 2.1 min on 16 vCPUs (AMD EPYC).", "Together these used 11 vCPU-hours."]}}